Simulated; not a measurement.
{"formula": "CdZnO2", "space_group": "Pna2_1", "property": "point defect", "of": {"defect": "Li on Zn's site"}, "method": {"name": "DD-RSH-CAM supercell at one k-point, with the atoms held where r²SCAN left them after a search in PBEsol, and corrected for its size", "program": "VASP 6.6.1, with our DFT code for the band gap and the permittivities, and pydefect 0.10.1 for the correction", "known_error": "Four deep acceptors' levels were 0.4 to 1.2 eV deeper than measured."}, "notes": ["Those differ slightly, which adds to the error of any difference between the runs, and can by itself fail a check.", "This Li has no valence electron left to give once the defect's charge is −1, so at +1 the further holes are on the host's atoms. Only the nearest neighbours are listed, so longer bonds may be left out.", "The remaining notes are on the crystal's structure and ground state.", "The gap of an oxide of Zn, Cd, In or tetravalent Sn in r²SCAN is often half the real one."], "caution": "Some of these results are doubtful; see the notes after them.", "structure": {"cell": {"a": 5.896, "b": 6.891, "c": 5.452}, "sites": [["Cd", "4a", 0.0898, 0.1229, 0], ["Zn", "4a", 0.0765, 0.6266, 0.0028], ["O", "4a", 0.0614, 0.6076, 0.3634], ["O", "4a", 0.1004, 0.1423, 0.4069]], "relaxed_in": "r²SCAN", "starting_structure": "a calculated one from the Alexandria database"}, "values": {"host_band_gap_eV": 2.46, "stable_charges": [1, 0, -1], "transition_levels": [{"charges": "+1/0", "above_valence_band_eV": 0.97, "below_conduction_band_eV": 1.49}, {"charges": "0/-1", "above_valence_band_eV": 1.14, "below_conduction_band_eV": 1.31}]}, "ground_state": {"method": "r²SCAN", "program": "our DFT code", "energy_above_hull_meV_per_atom": 41, "magnetic_order": "none"}, "notes_on_the_results": {"notes": ["Charges from +1 to −1 were calculated, in a supercell of 64 atoms whose images lie 10.6 Å apart. There, at one mean-value k-point, away from Γ, VASP relaxed ten defect structures with PBEsol, and then, with r²SCAN, the best at each charge that the defect held. A relaxation stops, often at its first step in the second functional, once it is predicted to gain under 4 meV more in the first or 8 meV in the second, and that gain is counted. One that runs out of steps may have up to 50 meV left. The size correction (after Kumagai and Oba) uses a static permittivity of 10.1 to 11.1 by axis, from our DFT code's perturbation theory with r²SCAN. That functional gives this crystal a direct gap of only 0.48 eV, so the permittivity is a rough one, from a coarse k-mesh that avoids the points of high symmetry.", "VASP then ran DD-RSH-CAM on three of the defect's structures and on the perfect cell, with the atoms held. Those are the states that were stable in r²SCAN or might become so, and the hybrid hasn't tested any other charge. The valence-band top is the perfect cell's highest level, moved by r²SCAN's step from its k-point to the true top, and the gap of 2.5 eV is DD-RSH-CAM's by our DFT code. DD-RSH-CAM's share of exact exchange falls from 100% at short range to 17% at long range, which is the inverse of the crystal's electronic permittivity, and is half way between at 0.4 Å.", "As the Fermi level rises through the gap, the defect's charge goes from +1 to 0, then −1. (+1/0) lies 0.97 eV above the valence-band top and 1.49 eV below the conduction-band bottom. (0/−1) lies 1.14 eV above the valence-band top and 1.31 eV below the conduction-band bottom.", "Counting from the valence-band top, the study from r²SCAN's energies, in HSE06's gap of 1.6 eV, has (+1/−1) at 0.20 eV. That puts (+1/−1) 1.40 eV below HSE06's conduction-band bottom.", "At a charge of −1, it has 4 O at 1.94 to 1.99 Å, where Zn had 4 O at 1.97 Å. At a charge of 0, with one unpaired electron and 84% of the atoms' spin on one O, it has 4 O at 1.90 to 2.15 Å, where Zn had 4 O at 1.97 Å. At a charge of +1, it has 4 O at 1.84 to 2.04 Å, where Zn had 4 O at 1.97 Å, and lies 0.4 Å off the site, and one O atom has moved 1.2 Å off its site, and two O have formed a bond of 1.54 Å.", "At a charge of +1, DD-RSH-CAM leaves a force of 1.4 eV/Å, net of any in the perfect cell, on an atom, so that state might gain up to some tenths of an eV by relaxing.", "The charge 0 is stable by only 0.08 eV, which is within this method's error, so it may not be stable at all. In our tests on nine oxides of Zn, Cd or main-group metals, DD-RSH-CAM's gap was always wider than the measured one, by 0.7 eV on average. So this gap may be too wide, and levels may lie nearer one edge or both than is given.", "The remaining notes are on the crystal's structure and ground state.", "Learned potentials relaxed some other structures of this formula and put them higher, and DFT didn't calculate them, so one may still be lower."]}, "run_times": {"this_property": ["Our DFT code, r²SCAN DFPT permittivity and Born charges with their ground state (16 atoms, 160 k-points, further k-points of its own for the field's response): 3.2 min on 16 vCPUs (AMD EPYC).", "Our DFT code, RPA@r²SCAN dielectric matrix at one q-point with its ground state (16 atoms, 2 k-points, 924 empty bands, 150 eV screening cutoff): 21 s on 16 vCPUs (AMD EPYC).", "Our DFT code, DD-RSH-CAM single point (16 atoms, 90 k-points): 2.2 min on 16 vCPUs (AMD EPYC).", "Our DFT code, r²SCAN single point (16 atoms, 48 k-points): 11 s on 4 vCPUs (AMD EPYC).", "Our DFT code, HSE06 single point (16 atoms, 90 k-points): 1.8 min on 16 vCPUs (AMD EPYC).", "Our DFT code, r²SCAN single point with band energies (16 atoms, 108 k-points, bands at 4 k-points): 20 s on 4 vCPUs (AMD EPYC).", "Our DFT code, r²SCAN DFPT permittivity and Born charges with their ground state (16 atoms, 32 k-points): 2.6 min on 16 vCPUs (AMD EPYC).", "Our DFT code, r²SCAN DFPT Γ-point phonons with their ground state (16 atoms, 32 k-points): 14 min on 16 vCPUs (AMD EPYC).", "pydefect, finite-size charge corrections, 14 runs: 2 to 3 s each on 4 vCPUs, summing to 29 s.", "Its runs, timed or not, include those on the perfect crystal, and the semilocal search for the defect's structures."]}}